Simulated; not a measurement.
{"film": "amorphous In–Al–Zn oxide (In:Al:Zn = 3:1:2)", "defect": "an oxygen vacancy", "series": "Oxygen vacancies in amorphous In–Al–Zn oxide (In:Al:Zn = 3:1:2), from site to site", "method": "Plane-wave PAW DFT in our DFT code, at the one k-point (¼, ¼, ¼) and at the film's own fixed lattice. r²SCAN found the structures, with the middle of a smooth cutoff at 330 eV in the searches and then at 540 eV. HSE06, DD-PBE0 and HISS are single points at those structures, at 510 eV. DD-PBE0 has 1/ε∞ = 0.274 of exact exchange, by the film's calculated ε∞, and HISS is a double range-separated hybrid. An even number of electrons was relaxed without spin, and then tested for a lower magnetic state in r²SCAN, but in the hybrids only at saddles with a narrow gap. \"HSE06, relaxed\" is no single point, but has each structure converged again in HSE06. At each charge DFT relaxed starting structures about the site, and for a full shell that stayed there a learned potential proposed more. The lowest form at the site was taken, which needn't be the lowest in the cell. Where hops were searched, it then settled, step by step, into any lower minimum that it reaches with its electrons kept, either over less than 0.2 eV or, if that minimum is no hop away, by a way no higher than its lowest hop. Values are for the settled form unless they say otherwise. A vacancy lies at that O site of the perfect film which is left over when all O are matched to those by the least movement, so it can move while trapped electrons stay on some of the same metals. An ionised one often settles at another site, and its main level then includes that move. Annealing, which wasn't done, would let an ionised one find lower sites and the glass close up further about it, and so raise its levels. Where no other start held two electrons, some moved metals or an O by 1 to 3 Å to make room for them, and how fast such a form arises is unknown. A formation energy has the Fermi level at the conduction edge, counts O from ½O₂ and H from ½H₂ at rest, and has Kumagai and Oba's correction for a charge's images. A level (q/q′) is the Fermi level at which those charges tie. Levels are counted from the same method's conduction edge in the perfect cell, with its atoms at rest, so a negative one is in the gap and a positive one in the band. That edge is at Γ, from a 2×2×2 mesh. Electrons that spread over more than a quarter of the atoms are the band's, and give no value. Atoms' shares and charges, lengths and harmonic wavenumbers are r²SCAN's. A free energy adds the ideal gas and three modes for each atom that comes or goes, and no other change in the film's vibrations or edges. To see whether the glass itself had relaxed, each full shell's form was undone, with any missing O put back in the best of up to 25 holes. A form one hop away wasn't, and may include such a gain. It's the end of one of the lowest few hops, and others may end lower. A metal counts as bonded to O and to H within 2.65 and 2.45 Å for In, 2.35 and 2.2 Å for Al and 2.5 and 2.25 Å for Zn. A bond to O is broken or made if it passes that by 0.15 Å on both sides. Coordinates are in Å from the O, the vacant site, the H or the middle of two H.", "film's_making": "The film is modelled by 6 cubic and periodic cells of 154 atoms, with no surface and no hydrogen of their own. They're fully oxidised (In at +3, Al at +3, Zn at +2), so no cation dopes them, and they have no carriers. A learned potential cooled each from a melt, at 30 K/ps from 1,900 to 700 K, at no pressure. Its cations began mixed at random, and cells so small can't show whether they would separate. r²SCAN relaxed the cells to zero pressure, though a cube keeps a shear stress, mostly of 1 to 2 GPa, and aged them: it put a vacancy (neutral, and +2) or a proton at each O, or a hydride beside each metal atom, relaxed, undid that and relaxed again, and kept forms that were over 0.04 eV lower with no O–O or metal–metal bond. A wider search can still find lower ones. A sputtered or ALD film isn't made so, and its structure may differ.", "known_errors": "A random sample of defects was repeated, across some tens of amorphous oxides of In or Sn with various other cations. At the same structures, 34 r²SCAN levels differed in VASP by 0.03 eV, and 70 formation energies by 0.05 (root mean squares; 2 and 4% of the gap). From each method's conduction edge, 136 levels lay on average 0.53 eV higher in r²SCAN than in the RPA with G₀W₀'s edge, and 0.38 higher in HSE06 (20 and 14% of G₀W₀'s gap). DD-PBE0's and HISS's differed from the RPA's by 2 and 4% of it (root mean squares), though their gaps are 19 and 23% wider. None of those was a one-electron level, or that of a hydroxyl's own search. The following tests are of the same methods in amorphous In–Ga–Zn oxides, and not in this film. At 34 sites r²SCAN's search was repeated with twice the effort and another seed. Of their 60 forms, 49 kept their energy within 0.05 eV. Seven came out lower, by up to 0.4 eV (about 30% of r²SCAN's gap), and four higher, by up to 0.75. Forms in five compositions were relaxed again in cells eight times as large, in r²SCAN at the lower cutoff and with no new search. Some bare vacancies then gave their electrons to the band, and fell by 0.4 to 1.5 eV (30% of r²SCAN's gap or more), so the small cell can hold forms that a film wouldn't. They were all three neutral ones whose filled level lay within 0.3 eV of the conduction edge, three of 13 from there to 0.7, and seven of nine at +1 within 0.6, but none of 13 deeper forms. With electrons kept at the defect, 39 levels moved by 0.05 eV (root mean square; 4% of that gap), and 81 formation energies by 0.06, but 20 others, in which more than five atoms move over 0.5 Å, by 0.18 (15%). Where the ionised vacancy barely stays at its site, how far it settles depends on the search. ", "lab_check": "Nothing that this method gives for defects in this film has been checked against measurements. Against six measured amorphous oxides with Sn or Mg, HSE06's gaps were on average 31% too narrow, and HISS's and DD-PBE0's 12 and 15% off (root mean squares). What follows is of the same method in oxides of In, Ga and Zn alone. We found no measured thermodynamic level or formation energy of this defect in an amorphous film, so those and their trends with composition are unchecked. In crystalline ZnO, each method makes the vacancy deep, with no stable +1 charge, as is observed. Its filled level's depth there was 32% (1.0 eV) less than its absorption peak's energy in HSE06, which misses our bar of 0.8 eV, and 9 to 11% less in DD-PBE0 and HISS. With no bar set, 53 neutral vacancies' filled levels in amorphous InGaZnO₄ were compared with the mean optical depths of states in two sorts of transistor, which were put down to vacancies only by comparison with DFT. On average HSE06's were 17 and 31% too shallow, DD-PBE0's 36 and 13% too deep, and HISS's within 15%. HSE06's gap of amorphous InGaZnO₄ is 21% under measured ones, and DD-PBE0's and HISS's are 8 to 9% over.", "cell": {"atoms": "In33 Al11 Zn22 O88", "side_Å": 12.57, "film's_density_g/cm³": 5.88}, "site": "cell 3, site 85 (Al2), an O that was chosen at random, apart from its cell's others", "that_O_in_the_perfect_film": {"its_metals_(and_how_many_O_each_has)": "Al at 1.72 Å (4 O), Al at 1.72 Å (4 O)", "Bader_charge_e": -1.69, "electron's_potential_energy_over_the_mean_at_O_eV": 1.26, "atoms_within_3.5_Å_xyz": "O 0.00 0.00 0.00; Al 1.70 0.08 0.24; Al -1.01 -0.69 -1.21; O -1.90 -2.02 -0.41; O 1.98 1.44 1.42; O 2.51 0.34 -1.28; O -0.05 -1.26 -2.58; O -2.05 0.49 -1.98; O 2.38 -1.25 1.18; Zn 1.40 0.03 -2.82; In 0.57 0.86 3.01; O -1.30 -0.02 2.91; Al -0.85 -3.24 0.29; O 0.75 -3.33 -0.43"}, "cell's_gap_eV": {"r²SCAN": 1.38, "HSE06": 2.44, "DD-PBE0": 3.37, "HISS": 3.37, "HSE06, relaxed": 2.5}, "calculated_static_permittivity_in_the_correction": 13.8, "charges": [{"charge": "+2", "starting_structures": "26, of which 4 went to another place or bonding", "film's_change": {"furthest_move": "Al by 1.05 Å", "move_over_0.5_Å": "3 Al and 3 O", "bonds_broken": "1 Al–O and 2 Zn–O", "bonds_made": "3 Al–O"}, "atoms_within_3.5_Å_xyz": "O -1.26 0.22 2.19; Al 2.65 0.20 0.30; O -1.85 -1.95 -0.24; Al -1.91 -0.92 -1.68; O -1.90 0.81 -1.87; O 2.42 0.37 -1.38; O 2.03 1.47 1.42; O -0.38 -1.30 -2.55; Zn 1.16 -0.04 -2.71; O 2.45 -1.26 1.20; In 0.57 0.81 2.94; Al -0.76 -3.16 0.38; O 0.81 -3.26 -0.37; O -0.62 -2.70 2.07", "formation_energy_eV": {"r²SCAN": 3.54, "HSE06": 3.66, "DD-PBE0": 4.48, "HISS": 4.63, "HSE06, relaxed": 3.71}, "of_which_the_images'_correction_in_r²SCAN_eV": 0.46, "a_lower_form_one_hop_away": {"hop": "the vacancy moves", "barrier_in_r²SCAN_eV": 0.54, "formation_energy_eV": {"r²SCAN": 2.36, "HSE06": 2.52, "DD-PBE0": 3.36, "HISS": 3.62, "HSE06, relaxed": 2.56}}}, {"charge": "+1", "starting_structures": "4, of which 4 gave electrons to the conduction band", "no_form": "r²SCAN found none here, and the hybrids weren't tried."}, {"charge": "0", "starting_structures": "31, of which 11 gave electrons to the conduction band", "trapped_electrons": {"of_the_highest_filled_level": "Al with 3 O has 24% (and gains 0.66 e), Al with 3 O has 23% (and gains 0.64 e)", "closest_of_those_metals": "Al–Al at 2.88 Å, against 3.17 in the perfect film"}, "film's_change": {"furthest_move": "O by 0.20 Å"}, "atoms_within_3.5_Å_xyz": "Al -0.89 -0.65 -1.14; Al 1.58 0.03 0.19; O -1.83 -1.93 -0.30; O 1.87 1.41 1.36; O -1.96 0.55 -1.82; O 2.43 0.32 -1.30; O 2.26 -1.26 1.21; O -0.06 -1.27 -2.57; O -1.29 -0.03 2.86; In 0.57 0.86 3.05; Zn 1.40 0.01 -2.93; Al -0.83 -3.24 0.31; O 0.75 -3.35 -0.43", "trapped_electrons'_Kohn–Sham_level_eV": {"r²SCAN": -0.03, "HSE06": -0.38, "DD-PBE0": -1.13, "HISS": -0.67, "HSE06, relaxed": -0.64}, "formation_energy_eV": {"r²SCAN": 5.75, "HSE06": 5.59, "DD-PBE0": 5.66, "HISS": 6.14, "HSE06, relaxed": 5.55}}], "level_(+2/0)_from_the_conduction_edge_eV": {"r²SCAN": 1.11, "HSE06": 0.96, "DD-PBE0": 0.59, "HISS": 0.76, "HSE06, relaxed": 0.92}, "that_level_with_the_lower_forms_one_hop_away_eV": {"r²SCAN": 1.7, "HSE06": 1.53, "DD-PBE0": 1.15, "HISS": 1.26, "HSE06, relaxed": 1.5}, "stable_charge_at_the_conduction_edge,_before_any_hop": {"r²SCAN": "+2", "HSE06": "+2", "DD-PBE0": "+2", "HISS": "+2", "HSE06, relaxed": "+2"}, "those_methods_agree_on_it": true, "notes": ["At charge 0, in r²SCAN, the highest filled level lies over the conduction edge or within 0.3 eV of it, so in a larger cell the band may take its electrons.", "At charge 0, r²SCAN's search found a way under 0.2 eV high on which it gives electrons to the conduction band.", "At charge 0, the search also reached a form at another site that is 1.4 eV lower in r²SCAN, but only by a way on which its electrons pass through the conduction band, so that isn't counted."], "note_on_the_runs": "A run of rough relaxations has up to four, with the time of all and the steps of the longest.", "run_times": ["rough r²SCAN relaxations of a search, in our DFT code, 36 runs (153 to 154 atoms): 82 to 1,030 s each on 4 vCPUs (AMD EPYC, Intel Xeon).", "relaxations with a learned potential, and not DFT, 2 runs (153 atoms): 6 s each on one shared H100.", "r²SCAN relaxation and single point, in our DFT code, 3 runs (153 to 154 atoms): 426 to 518 s each on 8 vCPUs (Intel Xeon).", "single points in HSE06, DD-PBE0, HISS, with the search for lower states, in our DFT code, 3 runs (153 to 154 atoms): 38 to 46 s each on one H100.", "HSE06 relaxation and single point, in our DFT code, 3 runs (153 to 154 atoms): 20 to 26 s each on one H100.", "the molecule O₂ in each method, in our DFT code (2 atoms): 195 s on 8 vCPUs (AMD EPYC).", "r²SCAN force constants by finite differences, in our DFT code (154 atoms): 157 s on 8 vCPUs (AMD EPYC).", "single points in r²SCAN, HSE06, DD-PBE0, HISS, with the search for lower states, in our DFT code (154 atoms): 174 s on one H100.", "single points in HSE06, with the search for lower states, in our DFT code (154 atoms): 46 s on one H100."]}